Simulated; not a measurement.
{"formula": "Sr2LaNbO6", "space_group": "P2_1/c", "property": "refractive index and optical absorption", "method": {"name": "r²SCAN by independent particles, moved to HSE06's gap, without excitons, local fields, phonons or spin–orbit coupling", "program": "dft", "known_error": "In our tests on 54 crystals with direct gaps over 1.2 eV, it missed the refractive index measured below the gap by 3% on average, while Abbe numbers were about a quarter too high, and absorption near the edge was often only half the measured."}, "notes": ["r²SCAN misplaces the f levels of La, so the transitions from or to them are unreliable.", "The onsets share the error of HSE06's gap. In our tests on 35 oxides of early transition metals to which it gave over 4 eV, HSE06's gap was always wider than the measured one, mostly an edge of absorption, by 1.0 eV on average.", "Coordinates of k are in the reciprocal axes of the conventional cell.", "The remaining notes are on the crystal's structure and ground state.", "In a wide-gap oxide of Ti, V, Nb, Ta, Mo or W, the gap in r²SCAN is typically 0 to 15% below the measured edge of absorption, by our tests."], "caution": "The crystal's structure or ground state is in some doubt; see the notes after the results.", "structure": {"cell": {"a": 5.887, "b": 6.072, "c": 10.249, "beta": 124.71}, "sites": [["Sr", "4e", 0.2609, 0.0475, 0.7475], ["La", "2a", 0, 0, 0], ["Nb", "2d", 0.5, 0, 0.5], ["O", "4e", 0.1738, 0.042, 0.2749], ["O", "4e", 0.2743, 0.6825, 0.0484], ["O", "4e", 0.3832, 0.2281, 0.0606]], "relaxed_in": "r²SCAN", "starting_structure": "a calculated one from the Alexandria database"}, "values": {"refractive_index_at_long_wavelengths": 2.02, "electronic_permittivity": 4.07, "refractive_index_at_589_nm": 2.06, "refractive_index_at_589_nm_by_polarisation": {"nearly perpendicular to the ab plane": 2.05, "at 6° from a": 2.07, "along b": 2.07}, "birefringence_at_long_wavelengths": 0.014, "birefringence_at_589_nm": 0.016, "abbe_number": 31, "onset_of_direct_absorption_at_1_per_μm_eV": 5.09, "onset_above_band_gap_eV": 0.35, "onset_of_direct_absorption_at_10_per_μm_eV": 5.35, "direct_absorption_at_589_nm_per_μm": 0, "efficiency_of_an_ideal_solar_cell_0.5_μm_thick_by_direct_absorption_percent": 0.0}, "ground_state": {"method": "r²SCAN", "program": "dft", "energy_above_hull_meV_per_atom": 16, "magnetic_order": "none"}, "notes_on_the_results": {"notes": ["Every transition is moved up by 1.03 eV, which makes the least direct gap 4.93 eV, as in HSE06. The band gap in HSE06 is 4.74 eV, and without phonons nothing is absorbed between the two.", "The transition across r²SCAN's least direct gap, at a point near k = (0.06, 0, −0.01), is forbidden or nearly so: its Kane energy 2|p|²/m is under 0.01 eV. The first transition at that point whose mean Kane energy is 1 eV or more lies 0.62 eV higher.", "Some polarisation reaches 1 per μm at 5.05 eV, and at 5.14 eV all of them do, a spread of 0.09 eV. The first polarisation lies along b and the last at 13° from a, 90° apart.", "Up to 12 eV, the mean ε₂, smoothed, has peaks of 7.2 at 6.1 eV, 4.7 at 7.6 eV and 4.5 at 9.5 eV.", "The remaining notes are on the crystal's structure and ground state.", "Learned potentials relaxed some other structures of this formula and put them higher, and DFT didn't calculate them, so one may still be lower."]}, "run_times": {"this_property": ["HSE06 single point with band energies (20 atoms, 24 k-points, bands at 7 k-points): 50 s on 16 vCPUs (AMD EPYC).", "r²SCAN single point with independent-particle optics, 2 runs (20 atoms, 60 k-points): 28 s (1 k-point for the optics, 90 empty bands) and 9.1 min (118 empty bands) on 4 vCPUs (AMD EPYC).", "Together these used 52 vCPU-minutes."]}}